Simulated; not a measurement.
{"formula": "CdZnAsBr", "space_group": "R3m", "property": "plasma frequency and Fermi velocity", "method": {"name": "r²SCAN+rVV10", "program": "The DFT code and BoltzTraP2 26.3.1", "known_error": "In our tests on 28 metals, its plasma frequencies missed the measured ones by 13% in the median and were mostly too high, most of all in the magnets Fe and FeSn, at 1.7 and 2.6 times the measured."}, "caution": "Some of these results are doubtful; see the notes after them.", "values": {"plasma_frequency_eV": null, "rms_fermi_velocity_1e5_m_per_s": null, "resistivity_times_mean_free_path_1e-16_ohm_m2": null}, "structure": {"cell": {"a": 4.151, "c": 21.685}, "sites": [["Cd", "3a", 0, 0, 0], ["Zn", "3a", 0, 0, 0.4533], ["As", "3a", 0, 0, 0.1165], ["Br", "3a", 0, 0, 0.5996]], "relaxed_in": "r²SCAN+rVV10", "starting_structure": "a calculated one from the Alexandria database"}, "ground_state": {"method": "r²SCAN+rVV10", "program": "dft", "energy_above_hull_meV_per_atom": 61, "magnetic_order": "none"}, "notes_on_the_results": {"notes": ["BoltzTraP2 interpolated the bands from 12546 irreducible k-points. The sums over the Fermi surface are at 300 K, without spin–orbit coupling. The plasma frequency is Drude's, unscreened. All electrons are taken to have one mean free path λ, which isn't calculated. Correlations that make electrons heavier are left out. The figures below failed a check, so they are only a guide, and aren't given as values.", "The plasma frequency is 0.26 eV in the ab plane and 0.19 along c, with a root mean square of 0.24. The root-mean-square velocity is 2.40 × 10⁵ m/s. On their own k-mesh, these sums have 0.010 states per eV and atom at the Fermi level.", "The resistivity times λ is 1900 × 10⁻¹⁶ Ω m² in the ab plane and 5400 along c, with a harmonic mean of 2400. A product of over 999 isn't given as a value, since it is only rough, and the k-mesh's noise can make it far too low.", "With under 0.02 states per eV and atom at the Fermi level the sums are unsure, since the k-meshes may miss or misjudge such small pockets of carriers. The valence and conduction bands overlap by next to nothing, if at all, so the number of carriers depends strongly on the temperature.", "A plasma frequency under 0.2 eV may be mostly the k-mesh's noise.", "The remaining notes are on the crystal's structure and ground state.", "The crystal's strongest bonds, judged by their lengths, formed layers before its relaxation, and now form a three-dimensional network.", "The ground state's bands, in r²SCAN+rVV10, touch or overlap only slightly, and that functional can close a real gap."]}, "run_times": {"this_property": ["r²SCAN+rVV10 single point with band energies, 2 runs (4 atoms, 500 k-points): 32 s (bands at 213 k-points) and 34 s (bands at 98 k-points) on 4 vCPUs (Intel Xeon).", "r²SCAN+rVV10 single point with band energies, 13 runs (4 atoms, 500 k-points): from 8 s (bands at 320 k-points) to 42 s (bands at 3,136 k-points) on 16 vCPUs (Intel Xeon), summing to 4.7 min.", "BoltzTraP2, band interpolation and Boltzmann transport, 4 runs (4 atoms, 3 bands): from 4 s (98 irreducible k-points) to 14 s (1,513 irreducible k-points) on 4 vCPUs, summing to 27 s.", "BoltzTraP2, band interpolation and Boltzmann transport, 2 runs (4 atoms, 3 bands): 1.7 min (4,336 irreducible k-points) and 11 min (12,546 irreducible k-points) on 32 vCPUs.", "Together these used 8.3 vCPU-hours."]}}